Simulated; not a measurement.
{"formula": "Ba2PdPt3Ge4", "space_group": "P-4m2", "property": "relaxed structure and formation energy", "method": {"name": "r²SCAN", "program": "our DFT code", "known_error": "On alloys and other crystals with few anions or none in our tests, it missed measured formation enthalpies by 0.05 eV per atom and volumes by 1.5% on average. Its competing phases and elements may have used any of our builds. Put on one zero, their energies agreed within 0.13 meV per atom in nine of ten, but about one magnetic run in fifty ended in another state."}, "notes": ["A learned potential took the relaxation's first steps, and DFT finished it. No distortion of lower symmetry was looked for, except any that an order of spins or orbitals brings, so the crystal may be unstable against one.", "The values with spin–orbit coupling rest on a further run, with no atom moved. All the others leave it out. In our tests on six compounds, our DFT code and VASP differed by 0.01 eV per atom on average in the coupling's effect on the formation energy.", "The hull is built from a list of measured and predicted phases of these elements, in the same method. Most of those were relaxed by a learned potential and then loosely by DFT, which in a few left the potential's cell as it was.", "In our tests the cohesive energies of 22 transition metals missed by 0.4 eV per atom on average, and a compound carries its elements' errors in proportion.", "The states at the Fermi level are averaged over about 0.1 eV.", "A label such as Pt1 counts that element's sites, in the structure's order.", "The formation energy is relative to bcc Ba, fcc Pd (ferromagnetic in r²SCAN, unlike the real metal; the moments lower that metal by about 10 meV per Pd atom), fcc Pt and diamond Ge.", "Our list of phases has no other structure of this formula, so none was compared."], "values": {"formation_energy_eV_per_atom": -0.791, "energy_above_hull_meV_per_atom": 27, "cohesive_energy_eV_per_atom": 4.86, "band_gap_eV": 0.0, "states_at_fermi_level_per_eV_per_atom": 0.48, "unenhanced_sommerfeld_coefficient_mJ_per_K2_per_mol_of_atoms": 1.14, "density_g_per_cm3": 9.98, "volume_Å3_per_atom": 20.9, "magnetic_order": "none", "formation_energy_with_spin_orbit_eV_per_atom": -0.775, "band_gap_with_spin_orbit_eV": 0.0, "states_at_fermi_level_with_spin_orbit_per_eV_per_atom": 0.47, "dimensions_of_bonding": 3, "is_polar": false, "nearest_neighbours_Å": {"Pd–Ge": 2.57, "Pt–Ge": 2.57, "Ba–Ge": 3.38}, "neighbours": {"Ba": "8 Ge (4 at 3.38 and 4 at 3.49 Å), 2 Pd at 3.43 Å and 6 Pt (2 at 3.43 and 4 at 3.46 Å) [1 more Ge at 3.79 Å]", "Pd": "4 Ge at 2.57 Å, 4 Pt at 3.21 Å and 4 Ba at 3.43 Å", "Pt1": "4 Ge at 2.57 Å, 4 Pd at 3.21 Å and 4 Ba at 3.43 Å", "Pt2": "5 Ge (4 at 2.57 and 1 at 2.66 Å) and 4 Ba at 3.46 Å", "Ge1 and Ge2": "4 Pt at 2.57 Å, 4 Ge at 3.21 Å and 4 Ba at 3.38 Å", "Ge3": "2 Pd at 2.57 Å, 3 Pt (2 at 2.57 and 1 at 2.66 Å) and 4 Ba at 3.49 Å [1 more Ba at 3.79 Å]"}, "lowest_mixture_of_other_formulas": [{"formula": "BaPt2Ge2", "space_group": "C2/c", "share_of_atoms": 0.5, "formation_energy_eV_per_atom": -0.85, "structure_is_from": "OQMD"}, {"formula": "BaPtGe", "space_group": "P2_13", "share_of_atoms": 0.225, "formation_energy_eV_per_atom": -1.021, "structure_is_from": "the Materials Project"}, {"formula": "Pd2Ge", "space_group": "P-62m", "share_of_atoms": 0.15, "formation_energy_eV_per_atom": -0.522, "structure_is_from": "the Materials Project"}, {"formula": "BaPtGe3", "space_group": "I4mm", "share_of_atoms": 0.125, "formation_energy_eV_per_atom": -0.676, "structure_is_from": "the Materials Project"}], "energy_above_that_mixture_meV_per_atom": 27}, "structure": {"cell": {"a": 4.535, "c": 10.163}, "sites": [["Ba", "2g", 0, 0.5, 0.2535], ["Pd", "1a", 0, 0, 0], ["Pt", "1b", 0.5, 0.5, 0], ["Pt", "2g", 0, 0.5, 0.6193], ["Ge", "1c", 0.5, 0.5, 0.5], ["Ge", "1d", 0, 0, 0.5], ["Ge", "2g", 0, 0.5, 0.8807]], "relaxed_in": "r²SCAN", "before_relaxation": {"source": "a calculated one from the Alexandria database", "space_group": "P-4m2", "cell": {"a": 4.553, "c": 10.331}, "sites": [["Ba", "2g", 0, 0.5, 0.2531], ["Pd", "1a", 0, 0, 0], ["Pt", "1b", 0.5, 0.5, 0], ["Pt", "2g", 0, 0.5, 0.6218], ["Ge", "1c", 0.5, 0.5, 0.5], ["Ge", "1d", 0, 0, 0.5], ["Ge", "2g", 0, 0.5, 0.88]]}}, "notes_on_the_results": {"notes": ["No lower state came from starting with parallel spins."]}, "run_times": {"relaxation_and_ground_state": ["The learned potential PET-MAD, first guess at the structure, which DFT may not use (10 atoms): 11 s on 4 vCPUs (AMD EPYC).", "Our DFT code, r²SCAN single point, 5 runs (10 atoms): from 17 s (192 k-points, light settings) to 34 s (432 k-points) on 4 vCPUs (AMD EPYC), summing to 2.1 min.", "Our DFT code, r²SCAN relaxation (10 atoms, 192 k-points, 6 steps): 16 s on 16 vCPUs (AMD EPYC).", "Our DFT code, r²SCAN single point with band energies (10 atoms, 216 k-points, bands at 121 k-points): 22 s on 16 vCPUs (AMD EPYC).", "Our DFT code, r²SCAN single point with density of states (10 atoms, 147 k-points, 1,176-point k-mesh for the density of states): 27 s on 16 vCPUs (AMD EPYC).", "Our DFT code, r²SCAN+SOC single point with density of states (10 atoms, 147 k-points, 1,176-point k-mesh for the density of states): 64 s on 16 vCPUs (AMD EPYC).", "Together these used 44 vCPU-minutes."]}}